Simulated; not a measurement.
{"formula": "Zr6RuAl2", "space_group": "P-62m", "property": "relaxed structure and formation energy", "method": {"name": "r²SCAN", "program": "dft", "known_error": "On alloys and other crystals with few anions or none in our tests, it missed measured formation enthalpies by 0.05 eV per atom and volumes by 1.5% on average. Its competing phases and elements may have used any of our builds. Put on one zero, their energies agreed within 0.13 meV per atom in nine of ten, but about one magnetic run in fifty ended in another state."}, "notes": ["A learned potential took the relaxation's first steps, and DFT finished it. No distortion of lower symmetry was looked for, except any that an order of spins or orbitals brings, so the crystal may be unstable against one.", "The hull is built from a list of measured and predicted phases of these elements, in the same method. Most of those were relaxed by a learned potential and then loosely by DFT, which in a few left the potential's cell as it was.", "In our tests the cohesive energies of 22 transition metals missed by 0.4 eV per atom on average, and a compound carries its elements' errors in proportion.", "The states at the Fermi level are averaged over about 0.1 eV.", "A label such as Zr1 counts that element's sites, in the structure's order.", "The formation energy is relative to ω-Zr (lower in r²SCAN than its usual form), hcp Ru and fcc Al.", "Our list of phases has no other structure of this formula, so none was compared."], "structure": {"cell": {"a": 8.014, "c": 3.342}, "sites": [["Zr", "3f", 0.4005, 0, 0], ["Zr", "3g", 0.7415, 0, 0.5], ["Ru", "1a", 0, 0, 0], ["Al", "2d", "1/3", "2/3", 0.5]], "relaxed_in": "r²SCAN", "before_relaxation": {"source": "a calculated one from the Alexandria database", "space_group": "P-62m", "cell": {"a": 8.045, "c": 3.326}, "sites": [["Zr", "3f", 0.3999, 0, 0], ["Zr", "3g", 0.7386, 0, 0.5], ["Ru", "1a", 0, 0, 0], ["Al", "2d", "1/3", "2/3", 0.5]]}}, "values": {"formation_energy_eV_per_atom": -0.397, "energy_above_hull_meV_per_atom": 35, "cohesive_energy_eV_per_atom": 5.69, "band_gap_eV": 0.0, "states_at_fermi_level_per_eV_per_atom": 1.05, "unenhanced_sommerfeld_coefficient_mJ_per_K2_per_mol_of_atoms": 2.48, "density_g_per_cm3": 6.28, "volume_Å3_per_atom": 20.65, "magnetic_order": "none", "dimensions_of_bonding": 3, "is_polar": false, "nearest_neighbours_Å": {"Zr–Ru": 2.66, "Zr–Al": 2.96}, "neighbours": {"Zr1": "4 Al at 2.96 Å, 8 Zr (2 at 3.20, 4 at 3.28 and 2 at 3.34 Å) and 1 Ru at 3.21 Å", "Zr2": "2 Ru at 2.66 Å (78° apart), 2 Al at 3.02 Å and 10 Zr at 3.20 to 3.59 Å", "Ru": "9 Zr (6 at 2.66 and 3 at 3.21 Å)", "Al": "9 Zr (6 at 2.96 and 3 at 3.02 Å)"}, "shortest_distances_of_other_pairs_Å": {"Ru–Ru": 3.34, "Al–Al": 3.34}, "lowest_mixture_of_other_formulas": [{"formula": "Zr3Al", "space_group": "Pm-3m", "share_of_atoms": 0.622, "formation_energy_eV_per_atom": -0.309, "structure_is_from": "the Materials Project"}, {"formula": "ZrRu", "space_group": "Pm-3m", "share_of_atoms": 0.222, "formation_energy_eV_per_atom": -0.72, "structure_is_from": "the Materials Project"}, {"formula": "Zr4Al3", "space_group": "P6/mmm", "share_of_atoms": 0.156, "formation_energy_eV_per_atom": -0.512, "structure_is_from": "the Materials Project"}], "energy_above_that_mixture_meV_per_atom": 35}, "notes_on_the_results": {"notes": ["The relaxed crystal is itself among the listed phases, one built by analogy.", "No lower state came from starting with parallel or opposed spins."]}, "run_times": {"relaxation_and_ground_state": ["The learned potential PET-MAD, first guess at the structure, which DFT may not use (9 atoms): 13 s on 4 vCPUs (AMD EPYC).", "r²SCAN single point, 15 runs (9 atoms): from 9 s (275 k-points, light settings) to 36 s (275 k-points, spin-polarised, light settings) on 4 vCPUs, summing to 5.5 min.", "r²SCAN single point, 3 runs (18 atoms, 150 k-points, spin-polarised, light settings): 8 to 33 s each on 16 vCPUs (AMD EPYC), summing to 56 s.", "r²SCAN relaxation (9 atoms, 275 k-points, 5 steps): 26 s on 4 vCPUs (AMD EPYC).", "r²SCAN single point with band energies (9 atoms, 300 k-points, bands at 118 k-points): 11 s on 16 vCPUs (AMD EPYC).", "Together these used 42 vCPU-minutes."]}}